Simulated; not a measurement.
{"formula": "SrCd2P2", "space_group": "P-3m1", "property": "phonon spectrum", "method": {"name": "harmonic phonons by finite displacements in r²SCAN", "program": "The DFT code for the forces and phonopy 4.13 for the interpolation, with our own scripts for the force constants and sums", "known_error": "In our tests of r²SCAN on insulators without moments, the highest optical frequency at Γ, without any longitudinal shift, was typically 1.3% from the measured one (91 crystals) and the entropy at 298 K 1.2% (62), with nine in ten within about 6 and 4%, but one soft polar mode was 30% too low."}, "notes": ["The force constants are from frozen waves at 8 distinct wavevectors, on a superlattice that is at least 14 Å across.", "The LO–TO splitting is from Born charges and ε∞ found by perturbation theory with r²SCAN.", "The optical frequencies at Γ are without the shift of the longitudinal modes.", "The sums over the modes are given whether or not the crystal survives to each temperature, and leave out anharmonicity and thermal expansion.", "An instability between the calculated wavevectors could be missed, as could a weak one to a uniform strain.", "The Debye temperature is that of a Debye spectrum with the same mean frequency, and can lie far from the usual one, which rests on the sound waves.", "The dispersion's lines are in the reciprocal axes of the conventional cell, and run from Γ up to the wave that doubles the primitive cell. A point with * is interpolated, which is least sure for the lowest branches, and can make a real mode imaginary. At ζ = 0 the longitudinal modes have their shift for that direction.", "The remaining notes are on the crystal's structure and ground state.", "The gap in r²SCAN is typically 20 to 30% too narrow, by our tests."], "values": {"has_imaginary_modes": false, "highest_frequency_cm-1": 296, "optical_frequencies_at_gamma_cm-1": [74, 74, 101, 101, 101, 149, 175, 227, 227, 240, 240, 259], "highest_longitudinal_frequency_at_gamma_cm-1": 293, "frequencies_at_zone_boundary_cm-1": {"A": [47, 47, 55, 55, 76, 96, 105, 105, 132, 231, 231, 239, 239, 257, 269], "L": [60, 62, 85, 86, 88, 100, 112, 112, 150, 212, 225, 248, 259, 288, 288], "M": [61, 70, 80, 86, 91, 102, 110, 117, 146, 215, 232, 248, 259, 283, 292]}, "dispersion_cm-1": {"(ζ, 0, 0)": {"ζ = 0": [0, 0, 0, 74, 74, 101, 101, 102, 149, 175, 227, 241, 241, 259, 293], "ζ = 1/8*": [28, 29, 52, 77, 80, 96, 100, 106, 143, 178, 231, 244, 252, 256, 293], "ζ = 1/4": [48, 52, 82, 83, 86, 95, 100, 114, 134, 190, 240, 250, 251, 272, 293], "ζ = 3/8*": [58, 66, 82, 86, 88, 102, 103, 122, 138, 205, 240, 246, 256, 281, 293], "ζ = 1/2": [61, 70, 80, 86, 91, 102, 110, 117, 146, 215, 232, 248, 259, 283, 292]}, "(ζ, ζ, 0)": {"ζ = 0": [0, 0, 0, 74, 74, 101, 101, 102, 149, 175, 227, 241, 241, 259, 293], "ζ = 1/6*": [58, 59, 81, 83, 89, 97, 102, 118, 131, 193, 247, 247, 257, 273, 292], "ζ = 1/4": [67, 71, 80, 89, 96, 100, 106, 125, 133, 208, 233, 262, 268, 278, 293], "ζ = 1/3*": [69, 76, 76, 97, 97, 100, 104, 131, 131, 220, 220, 273, 273, 275, 296], "ζ = 1/2": [61, 70, 80, 86, 91, 102, 110, 117, 146, 215, 232, 248, 259, 283, 292]}, "(0, 0, ζ)": {"ζ = 0": [0, 0, 0, 74, 74, 101, 101, 101, 153, 227, 227, 241, 241, 259, 264], "ζ = 1/8*": [14, 14, 25, 72, 72, 101, 102, 102, 150, 227, 227, 240, 240, 258, 265], "ζ = 1/4*": [27, 27, 48, 67, 67, 100, 103, 103, 144, 229, 229, 240, 240, 257, 267], "ζ = 3/8*": [39, 39, 61, 61, 67, 99, 104, 104, 136, 230, 230, 239, 239, 257, 268], "ζ = 1/2": [47, 47, 55, 55, 76, 96, 105, 105, 132, 231, 231, 239, 239, 257, 269]}}, "density_of_states": {"bin_width_cm-1": 20, "percent_of_modes": [0, 1, 5, 14, 19, 12, 8, 2, 0, 1, 6, 6, 10, 8, 10]}, "mean_frequency_cm-1": 156, "mean_frequency_by_element_cm-1": {"Sr": 111, "Cd": 95, "P": 240}, "debye_temperature_of_the_mean_frequency_K": 300, "widest_gap_cm-1": 22, "branch_groups": [{"branches": 9, "range_cm-1": [0, 153], "kinetic_energy_percent": {"Cd": 62, "Sr": 33}}, {"branches": 6, "range_cm-1": [175, 296], "kinetic_energy_percent": {"P": 92}}], "zero_point_energy_meV_per_atom": 29.1, "vibrational_free_energy_meV_per_atom": {"50 K": 28, "100 K": 23, "200 K": 2, "298 K": -31, "600 K": -175, "1000 K": -425}, "vibrational_entropy_J_per_K_mol_atoms": {"50 K": 4.9, "100 K": 13.8, "200 K": 27.4, "298 K": 36.5, "600 K": 53.4, "1000 K": 66.1}, "isochoric_heat_capacity_J_per_K_mol_atoms": {"50 K": 9.1, "100 K": 16.6, "200 K": 22.0, "298 K": 23.5, "600 K": 24.6, "1000 K": 24.8}, "isochoric_specific_heat_at_298_K_J_per_g_K": 0.314, "mean_on_site_force_constant_N_per_m": {"Sr": 69, "Cd": 74, "P": 110}, "rms_displacement_along_one_axis_at_298_K_Å": {"Sr": 0.096, "Cd": 0.105, "P": 0.09}, "rms_displacement_along_one_axis_at_0_K_Å": {"Sr": 0.043, "Cd": 0.043, "P": 0.051}, "rms_displacement_by_axis_at_298_K_Å": {"Sr": {"c": 0.097, "perpendicular to c": 0.095}, "Cd": {"c": 0.109, "perpendicular to c": 0.102}, "P": {"c": 0.095, "perpendicular to c": 0.087}}}, "structure": {"cell": {"a": 4.355, "c": 7.301}, "sites": [["Sr", "1a", 0, 0, 0], ["Cd", "2d", "1/3", "2/3", 0.3652], ["P", "2d", "1/3", "2/3", 0.7457]], "relaxed_in": "r²SCAN", "starting_structure": "a calculated one from the Materials Project"}, "ground_state": {"method": "r²SCAN", "program": "dft", "energy_above_hull_meV_per_atom": 0, "magnetic_order": "none"}, "notes_on_the_results": {"notes": ["The zone's boundary is listed only where a wave doubles the cell. The softest mode there has 51% of its kinetic energy on Cd, 33% on Sr and 16% on P, and moves the atoms mostly perpendicular to c. Sr moves furthest."]}, "run_times": {"this_property": ["r²SCAN single point, 7 runs (5 atoms, 288 k-points): 10 to 25 s each on 4 vCPUs (AMD EPYC), summing to 2.5 min.", "r²SCAN single point, 34 runs: from 12 s (10 atoms, 144 k-points) to 33 s (20 atoms, 72 k-points) on 16 vCPUs (AMD EPYC), summing to 12 min.", "r²SCAN DFPT permittivity and Born charges with their ground state (5 atoms, 240 k-points, 1,536-point k-mesh for the density and further k-points of its own for the field's response): 40 s on 16 vCPUs (AMD EPYC).", "phonopy, phonon spectrum and thermal properties from given force constants (5 atoms): 2 s on 4 vCPUs (Intel Xeon).", "phonopy, phonon density of states from given force constants (5 atoms): 1 s on 4 vCPUs (Intel Xeon).", "phonopy, phonon dispersion from given force constants (5 atoms): 1 s on 4 vCPUs (Intel Xeon).", "Together these used 3.6 vCPU-hours."]}}